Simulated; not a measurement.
{"formula": "Sr2CaAg3Bi4", "space_group": "P-4m2", "property": "optical response and colour of a metal", "method": {"name": "r²SCAN+rVV10", "program": "dft", "known_error": "In our tests on 21 metals, its reflectance near 633 nm missed the measured one by 4 percentage points in the median, but by 19 to 28 in copper, TiN and AuAl₂, and in an earlier test by 38 in VN."}, "notes": ["The spectrum is that of independent particles, without local fields or spin–orbit coupling. The free electrons' damping isn't calculated, but taken as 0.1 eV. The transitions between bands are smeared by 0.1 eV, and their lifetimes, which would smooth peaks and dips, are left out.", "A reflectance is a flat surface's at normal incidence, and the colour is that of its mirror reflection in daylight. They and ε are means over polarisations. The film is free-standing and has that mean ε, and the sunlight is AM1.5G. The sphere is far smaller than the wavelength, and a value for a range is a mean over photon energy.", "r²SCAN+rVV10 puts the filled d bands of Ag too high, so any transitions from them begin too low, in a true metal by some tenths of an eV.", "The lowest plasmon is taken as the first energy at which ε₁ rises through zero with an ε₂ under 2, or under 5 if that zero is sharp. The strongest peak of energy loss can lie far higher. Over 8 eV ε₁ often grazes zero, so the plasmon can be many eV wide, and another zero could have counted. Its energy hasn't been tested against measurement."], "values": {"unscreened_plasma_energy_of_free_electrons_eV": 3.89, "least_unscreened_plasma_energy_over_polarisations_eV": 0.98, "polarisation_of_plasmon_and_onset": "across c", "lowest_plasmon_eV": 11.16, "interband_onset_eV": null, "reflectance_percent": {"450 nm": 46, "550 nm": 45, "633 nm": 40, "650 nm": 39}, "permittivity_at_633_nm": {"ε1": 11, "ε2": 14}, "interband_ε2": {"0.5 eV": 5.5, "0.75 eV": 13, "1 eV": 7.3, "1.25 eV": 7.0, "1.5 eV": 7.1, "2 eV": 14, "3 eV": 14, "5 eV": 5.4}, "colour_CIELAB": {"L*": 72, "a*": -3, "b*": -2, "C*": 4}, "sunlight_absorbed_by_an_opaque_piece_percent": 53, "daylight_through_a_10_nm_film_percent": 27, "width_of_hyperbolic_range_eV": 0.76, "absorption_of_a_small_sphere_in_water_um2_per_um3": {"400 to 700 nm": 13, "700 to 1350 nm": 9.1}, "mean_interband_ε2_from_800_to_2500_nm": 8.7}, "structure": {"cell": {"a": 4.856, "c": 12.565}, "sites": [["Sr", "2g", 0, 0.5, 0.2702], ["Ca", "1a", 0, 0, 0], ["Ag", "1b", 0.5, 0.5, 0], ["Ag", "2g", 0, 0.5, 0.6317], ["Bi", "1c", 0.5, 0.5, 0.5], ["Bi", "1d", 0, 0, 0.5], ["Bi", "2g", 0, 0.5, 0.8512]], "relaxed_in": "r²SCAN+rVV10", "starting_structure": "a calculated one from the Alexandria database"}, "ground_state": {"method": "r²SCAN+rVV10", "program": "dft", "energy_above_hull_meV_per_atom": 84, "magnetic_order": "none"}, "notes_on_the_results": {"notes": ["The free electrons' plasma energy is 3.89 eV (4.7 across c and 1.0 along c). The plasmon is given for light polarised across c, where the crystal conducts best. That polarisation's ε₁ first rises through zero at 1.42 eV, but with an ε₂ of 7.9 that is too damped to count as a plasmon. The lowest zero that is sharp, or has little loss, is the plasmon at 11.16 eV.", "Up to 8 eV, the mean ε₂ of the transitions between bands has local peaks of 16 at 0.7 eV and 18 at 2.3 eV. For light polarised across c, the ε₂ of the transitions between bands is already over 1 at 0.3 eV, the lowest energy that is looked at, so no onset is given. A clear window, in which it stays under 1 just above the plasmon, is looked for only where the plasmon lies under 5 eV.", "At 633 nm, by axis, ε is 5.6 + 8.6i across c and 23 + 24i along c. Depending on the polarisation, it reflects 33% across c and 53% along c, a contrast of 19 points by the unrounded values.", "Between 0.5 and 5 eV, a small sphere of it in water absorbs with its most prominent peak at 1.30 eV, where its cross-section for each volume is 13 μm² per μm³ and ε is −2.6 + 7.7i for the polarisation that absorbs most. By 5 eV that cross-section has risen further, to 97. The sphere's plasmon needs ε₁ near −3.5 and a small ε₂.", "From 0.34 eV to 1.10 eV the crystal is hyperbolic: ε₁ is negative for one polarisation and positive for another, and in both larger in size than ε₂. The loss matters least at 0.48 eV, where ε is −69 + 24i across c and 13 + 4.6i along c. Its lower end is set by the positive ε₁, and just beyond it ε is 8.4 + 8.9i along c. Its upper end is set by the negative ε₁, and just beyond it ε is −8.5 + 8.8i across c."]}, "run_times": {"this_property": ["r²SCAN+rVV10 single point with independent-particle optics (10 atoms, 196 k-points, 98-point k-mesh for the optics, 171 bands, k·p interpolation between the k-points): 2.1 min on 4 vCPUs (AMD EPYC)."]}}